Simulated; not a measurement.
{"formula": "Cs3Pb2MgBr9", "space_group": "P-3m1", "property": "refractive index and optical absorption", "method": {"name": "r²SCAN with spin–orbit coupling, by independent particles, with the shift that would give HSE06's gap without the coupling, and without excitons, local fields or phonons", "program": "dft", "known_error": "In our tests it missed 15 measured gaps of compounds of Tl, Pb or Bi by 0.4 eV on average, mostly too low, and eight refractive indices were 4% too high."}, "notes": ["Each transition is smeared by 0.1 eV, which limits how well an onset is placed.", "In our tests on five halides of Tl or Pb, HSE06's gap with the coupling was 0.4 to 1.0 eV narrower than the measured one.", "The remaining notes are on the crystal's structure and ground state.", "Without spin–orbit coupling, the gap in r²SCAN+rVV10 of a halide of Tl or Pb is typically about 10% too narrow.", "With spin–orbit coupling a gap in r²SCAN+rVV10 is usually too narrow, so it needn't be nearer the real one than the gap without."], "structure": {"cell": {"a": 8.055, "c": 9.853}, "sites": [["Cs", "1a", 0, 0, 0], ["Cs", "2d", "1/3", "2/3", 0.3359], ["Pb", "2d", "1/3", "2/3", 0.8191], ["Mg", "1b", 0, 0, 0.5], ["Br", "3e", 0.5, 0, 0], ["Br", "6i", 0.1553, 0.8447, 0.6555]], "relaxed_in": "r²SCAN+rVV10", "starting_structure": "a calculated one from the Alexandria database"}, "values": {"refractive_index_at_long_wavelengths": 2.0, "electronic_permittivity": 3.99, "refractive_index_at_589_nm": 2.13, "birefringence_at_long_wavelengths": 0.001, "birefringence_at_589_nm": 0.002, "abbe_number": 7.9, "onset_of_direct_absorption_at_1_per_μm_eV": 2.91, "onset_above_band_gap_eV": 0.23, "onset_of_direct_absorption_at_10_per_μm_eV": 3.06, "direct_absorption_at_589_nm_per_μm": 0, "efficiency_of_an_ideal_solar_cell_0.5_μm_thick_by_direct_absorption_percent": 5.2}, "ground_state": {"method": "r²SCAN+rVV10", "program": "dft", "energy_above_hull_meV_per_atom": 31, "magnetic_order": "none"}, "notes_on_the_results": {"notes": ["Every transition is moved up by 0.30 eV, which without the coupling would make the least direct gap 3.58 eV, as in HSE06. The coupling narrows r²SCAN's least direct gap by 0.68 eV, to 2.61 eV, which the shift makes 2.91 eV. It narrows r²SCAN's band gap by 0.80 eV, and the same change turns the 3.47 eV in HSE06 into 2.68 eV.", "All polarisations reach 1 per μm together, at 2.91 eV.", "Up to 10 eV, the mean ε₂, smoothed by 0.1 eV, has peaks of 2.5 at 3.6 eV, 3.8 at 4.7 eV and 4.0 at 8.2 eV.", "Sunlight (AM1.5G) offers 4.2 mA/cm² above the band gap of 2.68 eV, of which a film 500 nm thick on a mirror, with no reflection at its front, absorbs 2.4 by direct transitions. With only the radiative loss of a perfect absorber with that gap, a film's efficiency would be 5.2%.", "Without the coupling, by the same functional and shift, absorption would reach 1 per μm at 3.61 eV, which is 0.14 eV above its band gap of 3.47 eV; the spread between polarisations would be 0.14 eV; the index at 589 nm would be 2.04; the Abbe number would be 14.1; a film's efficiency would be 0.8%."]}, "run_times": {"this_property": ["r²SCAN single point, 2 runs (15 atoms): 12 s (18 k-points) and 27 s (100 k-points) on 4 vCPUs (Intel Xeon).", "r²SCAN single point with band energies (15 atoms, 18 k-points, bands at 50 k-points): 6 s on 16 vCPUs (AMD EPYC).", "r²SCAN single point with band energies, 2 runs (15 atoms, 18 k-points): 19 s (bands at 21 k-points) and 26 s (bands at 19 k-points) on 4 vCPUs (Intel Xeon).", "HSE06 single point with band energies (15 atoms, 18 k-points, bands at 3 k-points): 27 s on 16 vCPUs (Intel Xeon).", "r²SCAN+SOC single point with band energies (15 atoms, 18 k-points, with a search for the band edges over many further k-points): 18 s on 16 vCPUs (Intel Xeon).", "r²SCAN+SOC single point with independent-particle optics (15 atoms, 36 k-points, 972-point k-mesh for the optics, 316 bands): 3.4 min on 16 vCPUs (AMD EPYC).", "r²SCAN single point with independent-particle optics (15 atoms, 36 k-points, 972-point k-mesh for the optics, 158 bands): 63 s on 16 vCPUs (Intel Xeon).", "r²SCAN single point with independent-particle optics (15 atoms, 36 k-points, 158 bands, k·p interpolation between the k-points): 73 s on 4 vCPUs (Intel Xeon).", "Together these used 96 vCPU-minutes."]}}